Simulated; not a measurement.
{"formula": "KNaTe", "space_group": "Pnma", "property": "electric field gradients and quadrupole couplings", "method": {"name": "r²SCAN+rVV10", "program": "dft", "known_error": "In our tests on 74 crystals, 83 quadrupole couplings of various elements lay typically 10% from the measured ones, and within 25% four times in five, though small ones can be far off."}, "notes": ["The gradients are for atoms at rest. Vzz is the tensor's principal value of largest size. A coupling is the size of eQVzz/h, for the isotope's tabulated quadrupole moment Q (Stone, IAEA, INDC(NDS)-0833, 2021).", "Spin–orbit coupling is left out, which can move the gradients at and beside Te. In our tests it moved some heavy elements' by next to nothing, and Bi's in Bi₂Se₃ by over half.", "The remaining notes are on the crystal's structure and ground state.", "The gap in r²SCAN+rVV10 is typically 20 to 30% too narrow, by our tests.", "With spin–orbit coupling a gap in r²SCAN+rVV10 is usually too narrow, so it needn't be nearer the real one than the gap without."], "values": {"sites": {"K": {"Vzz_1e21_V_per_m2": 0.9, "asymmetry": 0.07, "isotope": "39K", "quadrupole_coupling_size_MHz": 1.31, "highest_NQR_line_MHz": 0.655}, "Na": {"Vzz_1e21_V_per_m2": 0.198, "asymmetry": 0.13, "Vzz_axis": "towards a neighbouring Te", "isotope": "23Na", "quadrupole_coupling_size_MHz": 0.498, "highest_NQR_line_MHz": 0.25}, "Te": {"Vzz_1e21_V_per_m2": 3.02, "asymmetry": 0.76}}}, "structure": {"cell": {"a": 8.497, "b": 5.112, "c": 9.17}, "sites": [["K", "4c", 0.0104, 0.25, 0.1895], ["Na", "4c", 0.1479, 0.25, 0.5753], ["Te", "4c", 0.2773, 0.25, 0.8959]], "relaxed_in": "r²SCAN+rVV10", "starting_structure": "a measured one from the Crystallography Open Database"}, "ground_state": {"method": "r²SCAN+rVV10", "program": "dft", "energy_above_hull_meV_per_atom": 0, "magnetic_order": "none"}, "notes_on_the_results": {"notes": ["Among the atoms of Na, Vzz lies along 2 different directions.", "The remaining notes are on the crystal's structure and ground state.", "An estimate puts this formula's other structure higher. It rests on a stored DFT result in the DFT code's r²SCAN, shifted by a fit to the scale of the DFT code's r²SCAN+rVV10. Only the shift depends on a structure that a learned potential relaxed."]}, "run_times": {"this_property": ["r²SCAN+rVV10 single point with electric field gradients (12 atoms, 90 k-points): 28 s on 4 vCPUs (AMD EPYC)."]}}